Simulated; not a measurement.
{"formula": "Ru2GaAl", "space_group": "Fm-3m", "property": "orbital make-up of the electronic states", "method": {"name": "r²SCAN, with Löwdin's projections of the states", "program": "our DFT code", "known_error": "In our tests on 61 crystals, our DFT code and VASP agreed within 0.05 eV on a centre and 1 point on a share nine times in ten, but another choice of orbitals often changes a share by 10 to 60% of itself, and typically moves a centre by 0.1 eV, or by 0.3 for an early metal's d and 0.7 for a metal's p."}, "notes": ["Our DFT code projects the states on free atoms' orbitals, made orthogonal by Löwdin's method, and our own script averages over energy, so counts and shares are approximate.", "A shell's centre is the mean energy of the middle 80% of its filled states, over all its element's atoms, and its marks are the means around their 10% and 90% points. Its count includes its share of the bonds, so a formally empty shell has one too.", "Energies are from the Fermi level, and states are counted down to −12 eV, or −17 for Ga 4s, Ga 4p and Al 3p. A shell may have gaps between its marks, so its centre is a mean and needn't be a level. Weight in a distant band can pull a mark far out, and the centre too.", "Densities of states are of both spins, and are converged to about 5%, except beside narrow peaks and in dips. Those at the Fermi level are averaged over about 0.1 eV, so beside a steep edge they take in its tail.", "The rest of the states lies in shells that aren't named, such as most elements' outer s, or in no orbital, as between the atoms. Most metals' empty p shells aren't projected on, so their neighbours' counts and shares take in part of that weight."], "caution": "The crystal's structure or ground state is in some doubt; see the notes after the results.", "structure": {"cell": {"a": 5.98}, "sites": [["Ru", "8c", 0.25, 0.25, 0.25], ["Ga", "4a", 0, 0, 0], ["Al", "4b", 0.5, 0.5, 0.5]], "relaxed_in": "r²SCAN", "starting_structure": "a calculated one from the Alexandria database"}, "values": {"filled_shells": {"Ru 4d": {"electrons_per_atom": 7.5, "centre_eV": -2.1, "lower_mark_eV": -4.9, "upper_mark_eV": -0.4}, "Ga 4s": {"electrons_per_atom": 0.9, "centre_eV": -7.55, "lower_mark_eV": -9.2, "upper_mark_eV": -4.8}, "Ga 4p": {"electrons_per_atom": 2.1, "centre_eV": -3.91, "lower_mark_eV": -7.0, "upper_mark_eV": -1.1}, "Al 3p": {"electrons_per_atom": 1.9, "centre_eV": -3.83, "lower_mark_eV": -8.1, "upper_mark_eV": -1.0}}, "states_at_the_fermi_level_per_eV_per_atom": 0.82, "mean_states_per_eV_per_atom_in_ranges_from_the_fermi_level": {"−1.5 to 0 eV": 1.16, "−0.3 to 0 eV": 0.9, "0 to 0.3 eV": 0.68, "0 to 1.5 eV": 0.28}, "shares_at_the_fermi_level_percent": {"Ru 4d": 88, "Ga 4p": 4, "Al 3p": 4, "the rest": 3}, "states_at_the_fermi_level_per_eV_per_atom_of_its_element": {"Ru 4d": 1.43, "Ga 4s": 0.01, "Ga 4p": 0.15, "Al 3p": 0.14}}, "ground_state": {"method": "r²SCAN", "program": "our DFT code", "energy_above_hull_meV_per_atom": 7, "magnetic_order": "none"}, "notes_on_the_results": {"notes": ["Within 1.5 eV of the Fermi level the density of states, per eV and atom and averaged over about 0.1 eV, is highest (1.60) at −0.80 eV. It stays above half of that from −2.08 to +0.03 eV, which reaches beyond those 1.5 eV. Within 1.5 eV of the Fermi level it is lowest (0.12) at the upper end of that range.", "The remaining notes are on the crystal's structure and ground state.", "Another structure of this formula, one from Alexandria in space group P4/mmm, lies 5 meV per atom below the crystal."]}, "run_times": {"this_property": ["Our DFT code, r²SCAN single point with density of states (4 atoms, 10×10×10 k-mesh, 19×19×19 k-mesh for the density of states): 8 s on 4 vCPUs (AMD EPYC)."]}}